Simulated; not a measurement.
{"material": "amorphous SiO₂/largely crystalline HfO₂ with an oxide layer of 50% La and 50% Zr, at 3.6×10¹⁴ cations/cm²", "family": "thinner and thicker dipole layers between amorphous silica and largely crystalline hafnia", "design": {"dopant": "La", "codopant": "Zr", "share": 50, "cations": 4}, "added_cations_1e14_per_cm2": {"La": 1.81, "Zr": 1.81}, "method": "Learned potentials made this structure. NEP89 quenched the two films, and PET-MAD relaxed them, and then, with every mass set to 25 u, melted the middle of the stack at 5000 K, held it at 3200 K for 4.5 ps, cooled it to 1400 K in 9 ps and then to 100 K, and relaxed it. r²SCAN at 500 eV (PAW, Γ point, dipole correction) then relaxed it for up to 12 steps, towards 0.12 eV/Å. Atoms tagged 0 stayed where the potentials put them, and those tagged 2 moved as one body. The undoped stacks' and crystalline oxides' values were calculated beforehand in the DFT code, with the same PAW files. A threshold shift is the vacuum step of a blank, which is the same stack with a layer of HfO₂, less this stack's. The blank's layer has as many cations as this one. What HSE06 adds to the blank is taken from a blank with eight. No cell was tested for whether bonds still join the silica to the hafnia.", "check_against_measurements": "At this dose the method failed its check. With La, Al and Y, mean shifts from the blank were 0.165 V off, where predicting no shift gives 0.166, though the three came out in the measured order. From the stack with no layer, which wasn't the check's zero, they were 0.05 V off. The measured values were interpolated or scaled from other doses, and the other elements and quantities are unchecked at this one. Measured with La alone, in other stacks: −55 mV for each 10¹⁴/cm² (Suarez-Segovia et al., IEEE Electron Device Letters), and −0.35 V from a cap of unknown dose (Sato et al., VLSI Symposium 2008). No measured shift was compared for Zr.", "limits": "There is no silicon channel, gate metal or fixed charge, and the layer was put at the interface by hand. The potentials have no explicit long-range electrostatics. PET-MAD's energies favour large dipoles more than r²SCAN's do, so it probably exaggerates differences between layers. The slab's free faces can set its gap. The melt's height is fixed by an assumed volume for each oxide, which the added thickness mostly repeats.", "note": "This is one small glass. Its step scatters from glass to glass by 0.6 to 1.2 V, depending on the layer, so only the mean of many is a prediction. A state's shares are as the DFT code divides it among the atoms, and another division would give other shares.", "zero_of_the_shifts": "The blank only adds HfO₂ to HfO₂, which should shift nothing, yet its vacuum step lies 0.21 ± 0.05 V from that of the stack with no layer, for an unknown cause. So the zero of these shifts is unsure by about that much, and those from the blank were mostly more negative than the measured ones.", "threshold_shift_of_all_cells_V": {"mean": -0.257, "standard_error": 0.071, "cells": 127, "mean_from_the_stack_with_no_layer": -0.046}, "r2SCAN": {"vacuum_step_hafnia_less_silica_eV": -1.198, "slab_gap_eV": 3.94, "highest_filled_state_shares": {"O": 0.93, "Si": 0.02, "Hf": 0.0, "Zr": 0.02, "La": 0.03}, "lowest_empty_state_shares": {"O": 0.39, "Si": 0.0, "Hf": 0.61, "Zr": 0.0, "La": 0.0}, "threshold_shift_V": 0.01, "largest_force_left_eV_per_angstrom": 0.097, "dopants": {"La": {"effective_coordination_number": 4.33, "oxygen_bond_angstrom": 2.369, "share_of_its_oxygens_on_Si": 0.56, "share_of_its_oxygens_on_Hf": 0.33}, "Zr": {"effective_coordination_number": 4.56, "oxygen_bond_angstrom": 2.04, "share_of_its_oxygens_on_Si": 0.7, "share_of_its_oxygens_on_Hf": 0.3}}, "Si_O_Si_bridges": 37, "oxygens_on_one_Si": 22, "O_O_bonds": 0}, "structure_from_the_learned_potentials": {"cell_angstrom": [10.5, 10.5, 28.0], "elements": "O O O O O O Si O O O O O Si Si O O Si O O Si O O Si Si O O O Si O Si Si O O O O O Si O O O Si O O Si Si Si O Si Si Si Si Si O O Si Si O O O O O Si O O Si O O O O O O O Hf O Hf Hf O Hf Hf Hf O Hf O O O O O O O Hf Hf O Hf Hf O O O O Hf O O O Hf O O O O Hf O O O O O Hf O O O Hf Hf Hf O Hf O O O Hf Hf O O O O O O O O O O Hf Hf O O O Hf O O Zr La Zr O O La O O O O", "tags": "11011101000011110100001111110101011001101010001011111001111110011000000121112121222212212121211121221121211211122111211112222122112212222121112211111111111", "positions_angstrom": [[6.056, 2.844, 11.117], [4.941, 4.327, 13.004], [5.738, 10.232, 6.3], [8.276, 0.555, 15.34], [9.305, 8.277, 12.79], [3.954, 0.389, 10.996], [6.43, 6.566, 7.529], [2.481, 5.717, 13.707], [1.25, 0.537, 7.413], [0.655, 1.933, 5.293], [3.642, 8.702, 6.738], [6.142, 5.999, 9.05], [5.629, 4.338, 11.527], [4.888, 6.451, 10.019], [10.049, 1.377, 9.072], [5.907, 9.401, 12.453], [0.728, 7.141, 7.93], [2.223, 1.729, 9.494], [9.621, 7.134, 5.383], [8.644, 1.46, 8.268], [10.139, 5.967, 7.687], [3.02, 0.403, 5.62], [1.976, 2.837, 15.332], [0.292, 8.758, 13.249], [7.79, 8.085, 10.524], [0.829, 7.821, 14.571], [0.155, 10.288, 13.704], [10.394, 7.482, 15.935], [0.461, 9.756, 5.188], [5.36, 7.917, 12.817], [0.999, 1.764, 8.45], [4.473, 4.959, 10.538], [2.16, 6.698, 7.277], [0.813, 7.39, 9.56], [6.447, 0.418, 10.633], [4.944, 6.432, 6.814], [1.363, 0.512, 5.797], [7.705, 2.386, 9.209], [10.134, 9.605, 10.51], [7.773, 0.113, 8.042], [3.173, 0.385, 9.576], [8.379, 9.39, 5.871], [6.991, 5.152, 11.594], [7.14, 9.61, 6.928], [4.124, 10.233, 6.678], [3.674, 7.267, 7.449], [5.411, 1.271, 13.152], [10.28, 2.947, 6.278], [3.674, 4.67, 13.95], [5.0, 0.372, 18.023], [1.011, 8.793, 10.433], [7.272, 1.867, 10.686], [10.184, 4.404, 12.114], [0.056, 8.493, 7.334], [9.87, 8.713, 5.881], [5.324, 0.331, 11.871], [1.33, 8.428, 12.017], [0.601, 3.398, 14.549], [6.582, 4.702, 15.663], [9.079, 5.432, 14.178], [8.79, 2.842, 13.922], [9.252, 5.818, 6.331], [8.962, 2.128, 6.816], [4.943, 7.304, 11.383], [9.83, 4.101, 13.619], [9.746, 4.379, 5.687], [3.961, 7.389, 9.044], [6.796, 8.162, 7.592], [7.65, 5.815, 6.736], [4.055, 0.388, 8.171], [0.745, 3.134, 7.593], [2.204, 9.584, 9.69], [5.174, 6.652, 21.282], [9.205, 4.161, 18.705], [1.831, 10.442, 17.243], [7.476, 6.347, 15.019], [5.174, 2.768, 22.755], [7.024, 7.605, 18.5], [3.424, 4.064, 22.385], [2.971, 7.146, 15.171], [1.674, 2.768, 22.758], [6.926, 9.315, 22.383], [10.424, 0.285, 20.997], [6.924, 2.814, 20.801], [4.288, 5.487, 15.233], [5.177, 8.02, 22.753], [5.174, 10.46, 22.807], [1.536, 1.261, 15.538], [3.422, 2.813, 20.8], [0.171, 5.561, 18.483], [3.424, 9.314, 22.383], [8.195, 9.354, 18.41], [6.922, 4.064, 22.385], [10.42, 2.441, 18.602], [3.433, 6.563, 17.152], [1.379, 4.04, 18.861], [3.424, 0.286, 20.994], [8.829, 7.602, 15.779], [8.672, 6.65, 21.283], [10.428, 8.064, 20.797], [2.44, 3.39, 16.751], [8.551, 1.716, 19.2], [10.425, 9.312, 22.384], [1.738, 1.535, 19.085], [3.426, 5.536, 20.996], [0.429, 6.087, 16.562], [5.148, 1.538, 19.177], [1.674, 6.65, 21.281], [3.199, 3.15, 14.324], [9.786, 2.231, 16.697], [6.324, 7.306, 16.619], [8.675, 8.019, 22.754], [8.674, 10.461, 22.812], [7.189, 3.585, 18.773], [1.544, 6.854, 19.193], [2.865, 8.892, 16.546], [10.425, 2.812, 20.803], [8.153, 0.702, 17.356], [10.211, 8.92, 18.887], [3.245, 2.88, 18.552], [0.3, 8.653, 16.971], [5.176, 1.401, 21.283], [3.426, 8.063, 20.798], [1.674, 5.21, 22.808], [5.174, 5.21, 22.81], [5.241, 5.562, 17.107], [1.674, 1.4, 21.285], [8.676, 2.769, 22.758], [7.068, 5.52, 18.224], [4.953, 3.981, 18.333], [8.671, 5.21, 22.811], [6.923, 5.536, 20.996], [10.314, 0.295, 18.004], [6.928, 8.065, 20.798], [1.674, 8.018, 22.752], [6.927, 0.288, 20.995], [1.675, 10.459, 22.811], [3.326, 8.0, 18.586], [10.423, 4.064, 22.387], [4.822, 9.391, 18.63], [5.127, 6.874, 19.111], [9.056, 7.012, 19.038], [8.676, 1.401, 21.286], [10.422, 5.536, 20.997], [8.451, 1.32, 11.618], [8.358, 9.623, 11.42], [8.87, 6.212, 11.38], [9.966, 1.398, 14.788], [7.172, 2.544, 17.161], [6.18, 0.277, 16.953], [6.531, 2.362, 14.786], [3.61, 1.023, 17.372], [6.608, 7.138, 13.47], [4.16, 8.023, 13.9], [1.796, 9.395, 18.969]]}, "structure_after_r2SCAN": {"cell_angstrom": [10.5, 10.5, 28.0], "elements": "O O O O O O Si O O O O O Si Si O O Si O O Si O O Si Si O O O Si O Si Si O O O O O Si O O O Si O O Si Si Si O Si Si Si Si Si O O Si Si O O O O O Si O O Si O O O O O O O Hf O Hf Hf O Hf Hf Hf O Hf O O O O O O O Hf Hf O Hf Hf O O O O Hf O O O Hf O O O O Hf O O O O O Hf O O O Hf Hf Hf O Hf O O O Hf Hf O O O O O O O O O O Hf Hf O O O Hf O O Zr La Zr O O La O O O O", "tags": "11011101000011110100001111110101011001101010001011111001111110011000000121112121222212212121211121221121211211122111211112222122112212222121112211111111111", "positions_angstrom": [[5.943, 2.741, 11.02], [4.879, 4.25, 12.894], [5.738, 10.232, 6.3], [8.197, 0.478, 15.179], [9.272, 8.151, 12.653], [3.891, 0.282, 10.969], [6.43, 6.566, 7.529], [2.414, 5.664, 13.498], [1.25, 0.537, 7.413], [0.655, 1.933, 5.293], [3.642, 8.702, 6.738], [6.142, 5.999, 9.05], [5.575, 4.25, 11.426], [4.859, 6.407, 9.992], [10.046, 1.392, 9.074], [5.884, 9.319, 12.383], [0.728, 7.141, 7.93], [2.219, 1.718, 9.494], [9.621, 7.134, 5.383], [8.644, 1.46, 8.268], [10.139, 5.967, 7.687], [3.02, 0.403, 5.62], [1.907, 2.743, 15.171], [0.228, 8.674, 13.153], [7.759, 8.038, 10.404], [0.74, 7.707, 14.451], [0.048, 10.188, 13.627], [10.295, 7.361, 15.802], [0.461, 9.756, 5.188], [5.33, 7.848, 12.781], [0.999, 1.764, 8.45], [4.436, 4.896, 10.434], [2.16, 6.698, 7.277], [0.795, 7.364, 9.552], [6.372, 0.335, 10.537], [4.944, 6.432, 6.814], [1.363, 0.512, 5.797], [7.679, 2.37, 9.192], [10.096, 9.586, 10.449], [7.773, 0.113, 8.042], [3.138, 0.352, 9.545], [8.379, 9.39, 5.871], [6.962, 5.015, 11.517], [7.14, 9.61, 6.928], [4.124, 10.233, 6.678], [3.674, 7.267, 7.449], [5.36, 1.183, 13.066], [10.28, 2.947, 6.278], [3.559, 4.57, 13.772], [4.906, 0.219, 17.859], [0.977, 8.786, 10.387], [7.186, 1.786, 10.626], [10.143, 4.382, 12.04], [0.056, 8.493, 7.334], [9.87, 8.713, 5.881], [5.279, 0.236, 11.8], [1.325, 8.431, 11.96], [0.517, 3.356, 14.474], [6.475, 4.62, 15.535], [9.033, 5.378, 14.137], [8.718, 2.81, 13.792], [9.252, 5.818, 6.331], [8.962, 2.128, 6.816], [4.886, 7.21, 11.374], [9.77, 4.066, 13.54], [9.746, 4.379, 5.687], [3.961, 7.389, 9.044], [6.796, 8.162, 7.592], [7.65, 5.815, 6.736], [4.055, 0.388, 8.171], [0.745, 3.134, 7.593], [2.149, 9.565, 9.6], [5.072, 6.522, 21.121], [9.101, 4.034, 18.558], [1.718, 10.299, 17.058], [7.399, 6.265, 14.936], [5.071, 2.638, 22.594], [6.919, 7.488, 18.342], [3.321, 3.934, 22.224], [2.884, 7.027, 15.041], [1.572, 2.638, 22.596], [6.823, 9.185, 22.222], [10.322, 0.155, 20.836], [6.821, 2.684, 20.64], [4.129, 5.314, 15.117], [5.074, 7.89, 22.592], [5.071, 10.33, 22.646], [1.441, 1.184, 15.4], [3.32, 2.683, 20.639], [0.058, 5.433, 18.331], [3.322, 9.184, 22.222], [8.099, 9.231, 18.259], [6.819, 3.934, 22.224], [10.314, 2.312, 18.444], [3.311, 6.435, 17.016], [1.27, 3.898, 18.625], [3.322, 0.156, 20.832], [8.73, 7.546, 15.698], [8.57, 6.52, 21.122], [10.325, 7.935, 20.636], [2.494, 3.268, 16.558], [8.443, 1.583, 19.042], [10.322, 9.182, 22.223], [1.634, 1.415, 18.935], [3.323, 5.407, 20.835], [0.315, 5.956, 16.411], [5.048, 1.383, 19.015], [1.571, 6.52, 21.12], [3.053, 3.045, 14.073], [9.681, 2.127, 16.551], [6.197, 7.186, 16.479], [8.572, 7.889, 22.593], [8.571, 10.331, 22.651], [7.09, 3.467, 18.619], [1.432, 6.73, 19.04], [2.772, 8.76, 16.388], [10.323, 2.682, 20.642], [8.056, 0.57, 17.189], [10.119, 8.807, 18.741], [3.165, 2.723, 18.384], [0.241, 8.511, 16.844], [5.073, 1.271, 21.121], [3.323, 7.933, 20.637], [1.571, 5.08, 22.647], [5.071, 5.08, 22.649], [5.121, 5.434, 16.976], [1.572, 1.27, 21.124], [8.573, 2.639, 22.597], [6.965, 5.402, 18.077], [4.868, 3.846, 18.205], [8.568, 5.08, 22.65], [6.82, 5.406, 20.834], [10.212, 0.167, 17.834], [6.825, 7.935, 20.636], [1.571, 7.888, 22.591], [6.824, 0.158, 20.834], [1.573, 10.33, 22.649], [3.221, 7.879, 18.432], [10.321, 3.934, 22.226], [4.758, 9.237, 18.467], [5.016, 6.736, 18.96], [8.957, 6.893, 18.882], [8.574, 1.272, 21.125], [10.319, 5.406, 20.836], [8.352, 1.238, 11.574], [8.312, 9.545, 11.347], [8.834, 6.12, 11.211], [9.876, 1.344, 14.642], [7.08, 2.424, 17.014], [6.088, 0.154, 16.791], [6.465, 2.338, 14.658], [3.505, 0.853, 17.23], [6.591, 7.062, 13.375], [4.138, 7.943, 13.865], [1.711, 9.286, 18.807]]}, "run_times": ["melt and quench of 2 cells with the learned potential PET-MAD, 64 runs (155 atoms): 3,767 to 5,596 s each on 4 vCPUs (AMD EPYC, Intel Xeon).", "r²SCAN relaxation, 128 runs (155 atoms): 109 to 782 s each on 16 vCPUs (AMD EPYC, Intel Xeon).", "HSE06 single point, 3 runs (155 atoms): 532 to 714 s each on 16 vCPUs (AMD EPYC, Intel Xeon)."]}